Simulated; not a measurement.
{"formula": "V12MoSn3", "space_group": "Pmmm", "property": "magnetic moments under pressure", "method": {"name": "r²SCAN, from cells of slightly less and more volume with the shape and atoms relaxed, at 0 K", "program": "dft", "known_error": "In our tests of r²SCAN on three strongly magnetic metals, the net moment's fall with pressure was within 12% of the measured one in two of them, but three times too small in YFe₂, and in 29 crystals whose d ln m/d ln V was 1 or more, another meta-GGA found no magnetic order in half, and typically differed by a factor of two in the rest."}, "notes": ["The values leave out spin–orbit coupling."], "caution": "Some of these results are doubtful; see the notes after them.", "structure": {"cell": {"a": 4.911, "b": 4.929, "c": 9.801}, "sites": [["V", "2i", 0.26, 0, 0], ["V", "2j", 0.2507, 0, 0.5], ["V", "2r", 0, 0.5, 0.1176], ["V", "2r", 0, 0.5, 0.3717], ["V", "4v", 0.5, 0.2592, 0.2408], ["Mo", "1f", 0.5, 0.5, 0], ["Sn", "1h", 0.5, 0.5, 0.5], ["Sn", "2q", 0, 0, 0.2489]], "relaxed_in": "r²SCAN", "starting_structure": "a calculated one from the Alexandria database"}, "values": {"log_moment_slope_with_log_volume": null, "hydrostatic_bulk_modulus_GPa": null}, "ground_state": {"method": "r²SCAN", "program": "dft", "energy_above_hull_meV_per_atom": 44, "magnetic_order": "antiferromagnetic"}, "notes_on_the_results": {"notes": ["Under pressure the stress doesn't follow the strain smoothly, as happens near a transition, so the numbers that follow may be far off, and don't count as results. With 2% less and more volume (steps of 0.02 in ln V), and the shape and atoms relaxed, in the same magnetic order, the pressure changes by +3.22 and −1.01 GPa, which is a bulk modulus of 106 GPa. Each 1% of volume changes a by 0.46%, b by 0.18% and c by 0.36%. The integral of the spin density's size, which is 0.34 μB per atom, changes by −53.45% when squeezed and by +72.78% when stretched, but some spins turn over, so no slope is given.", "Its elastic constants didn't settle whether the structure is mechanically stable, and these results are for it with its symmetry kept.", "The remaining notes are on the crystal's structure and ground state.", "DFT often gives a metal weak moments that the real one lacks, so this one's may not be real.", "In its magnetic order, a distortion strains the crystal by up to 0.3% and shifts atoms by up to 0.02 Å, which is averaged out in the structure that is given."]}, "run_times": {"this_property": ["r²SCAN relaxation in a fixed cell, 11 runs (16 atoms, 360 k-points, spin-polarised): from 87 s (2 steps) to 13 min (4 steps) on 16 vCPUs, summing to 51 min."]}}